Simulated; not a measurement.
{"subject": "Segregation of N as an interstitial to the coincidence interface of C54 TiSi2(001) with two sheets of graphene", "series": ["Guests as interstitials at the coincidence interface of C54 TiSi2(001) with two sheets of graphene, in which the guest changes", "N as an interstitial at the interfaces of TiSi2 (C54), in which the other material or the faces that meet changes"], "method": "Plane-wave PAW r²SCAN+rVV10, at a cutoff of 510 eV, with no spin–orbit coupling, zero-point energy or entropy. The periodic cell has 111 sites and one guest for every 0.59 nm² of the interface, 8.2 Å from its images. Its size is fixed, and its second interface, whose atoms are held, is 16.0 Å away across the TiSi2. The learned potential PET-MAD proposed forms at the interface from 66 starts. r²SCAN+rVV10 relaxed 6 of those forms, mostly the likeliest to be lowest. The perfect crystal, in a cell of 96 sites, was searched likewise. The potential also started the guest on the host's sites, with that atom pushed into a hole or onto the face, and in further holes. Forms that DFT found lower from those are included. Throughout, the perfect crystal included, the guest is an added atom. It may prefer another sort of site, which isn't compared here. A guest beside a vacancy wasn't tried, and a large one may lie lower there. Nor was it tried on the sites of the C or inside that, where it may lie lower. Relaxations ran to 0.015 eV/Å, looser than the program's default, on 6 k-points with a Gaussian smearing of 0.25 eV. Each energy is a single point on 41 k-points, at a smearing of 0.15 eV, with a search for lower electronic states, extrapolated to no smearing. In those the program solves a few k-points and interpolates to the rest, which isn't its default, and the search's trials take a coarser mesh. The other cells' meshes are about as dense. The other methods are such single points on r²SCAN+rVV10's lowest structures, scaled to their own volume of TiSi2: rev-vdW-DF2 (480 eV, lengths × 1.0059) and RPBE+D4 (480 eV, lengths × 0.9936). Neighbours are an element's atoms up to 1.25 times as far as its nearest. A segregation energy is a form's energy less that of the guest's lowest form in the perfect crystal, so a negative one means that the interface binds it. Whether the guest would dissolve or precipitate isn't tested.", "known_errors": "In our tests on 6 cases at interfaces, twice the area moved the lowest segregation energy by 0.04 eV on average (8% of the mean size, and at most 0.11 eV), and the change in the work of separation by 0.07 eV on average (8% of the mean size, and at most 0.18 eV). Harder searches on other potentials found a form over 0.05 eV lower, in the bulk or at the interface, in none of 20 random cases, and on the faces in 4 of 20. None of those tests had a compound wire or SiO2. An added guest in a conducting compound has many forms. ", "lab_check": "Too few measurements could be compared to pass or fail our segregation energies at interfaces. Against the only one, a loosely measured enthalpy at Al's interface with Al₂O₃, r²SCAN bound the guest too weakly, by 57% of the measured size.", "clean_interface": {"method": "r²SCAN+rVV10", "surface_cells_of_wire_and_partner": [1, 4], "angle_between_their_shortest_lattice_vectors_deg": 0.1, "wire_strain_percent": 0, "partner_principal_strains_percent": [-2.8, -3.4], "wire_thickness_A": 16.0, "partner_thickness_A": 6.6, "wire_atoms_in_a_full_layer": 9, "wire_atoms_added_at_the_interface": 0, "wires_outer_layers": [{"atoms": 1, "spacing_from_the_partners_first_layer_A": 2.15}, {"atoms": 8, "spacing_from_the_partners_first_layer_A": 3.26}], "pairs_across_the_interface": {"Si-C": {"shortest_A": 3.19}, "Ti-C": {"shortest_A": 2.44, "within_2.83_A": {"pairs_per_nm2": 10.2, "mean_A": 2.48}}}, "parted_face": "The faces keep the interface's own arrangement or number of atoms, so they aren't both perfect.", "work_of_adhesion_against_a_perfect_face_J_m2": 0.44, "work_of_parting_one_layer_within_the_wire_J_m2": 3.76, "found_by": "learned potentials' searches over translations and the number of the wire's formula units, with the lowest forms relaxed in r²SCAN+rVV10. The orientation and termination were chosen, and the interface was kept sharp.", "antisites": "The clean interface already has Si on a site of the crystal's Ti (2.0 Å from the plane). Sites here are named by their atoms in the clean cell. So a guest or vacancy in such an atom's place is really on the other sublattice, and its binding includes that antisite's removal, while the other element in its place restores the crystal's order."}, "in_the_perfect_crystal": [{"form": "interstitial", "r²SCAN+rVV10": {"nearest_site_of_the_clean_cell_A": 1.45, "guest_to_neighbours_A": {"Si": [1.74, 1.74], "Ti": [1.88, 2.29, 2.3]}, "guest_Voronoi_volume_A3": 9.1, "largest_move_of_the_host_A": 0.33, "guest_Bader_charge_e": -2.22, "guest_Hirshfeld_moment_muB": 0.0}, "rev-vdW-DF2": {"guest_Hirshfeld_moment_muB": 0.0}, "RPBE+D4": {"guest_Hirshfeld_moment_muB": 0.0}}, {"form": "interstitial", "r²SCAN+rVV10": {"nearest_site_of_the_clean_cell_A": 1.62, "guest_to_neighbours_A": {"Si": [1.81, 1.84, 1.91], "Ti": [1.89, 2.31]}, "guest_Voronoi_volume_A3": 8.6, "largest_move_of_the_host_A": 0.32, "guest_Bader_charge_e": -2.31, "guest_Hirshfeld_moment_muB": 0.0, "above_the_lowest_eV": 0.62}}], "at_the_interface": [{"form": "interstitial, 0.9 Å from the plane", "such_places_per_nm2": 1.7, "r²SCAN+rVV10": {"nearest_site_of_the_clean_cell_A": 1.66, "guest_to_neighbours_A": {"Si": [1.75, 1.75], "Ti": [1.95]}, "guest_Voronoi_volume_A3": 11.9, "largest_move_of_the_host_A": 0.24, "guest_Bader_charge_e": -2.11, "guest_Hirshfeld_moment_muB": 0.0, "segregation_energy_eV": -1.93}, "rev-vdW-DF2": {"guest_Hirshfeld_moment_muB": 0.0}, "RPBE+D4": {"guest_Hirshfeld_moment_muB": 0.0}}, {"form": "interstitial, 0.9 Å from the plane", "such_places_per_nm2": 1.7, "r²SCAN+rVV10": {"nearest_site_of_the_clean_cell_A": 1.65, "guest_to_neighbours_A": {"Si": [1.73, 1.75], "Ti": [1.96]}, "guest_Voronoi_volume_A3": 12.0, "largest_move_of_the_host_A": 0.26, "guest_Bader_charge_e": -2.11, "guest_Hirshfeld_moment_muB": 0.0, "segregation_energy_eV": -1.92}}, {"form": "interstitial, 1.4 Å from the plane", "such_places_per_nm2": 1.7, "r²SCAN+rVV10": {"nearest_site_of_the_clean_cell_A": 1.17, "guest_to_neighbours_A": {"Si": [1.74, 1.75], "Ti": [2.16, 2.26, 2.27]}, "guest_Voronoi_volume_A3": 10.5, "largest_move_of_the_host_A": 0.62, "guest_Bader_charge_e": -2.28, "guest_Hirshfeld_moment_muB": 0.0, "segregation_energy_eV": -1.65}}, {"form": "interstitial, 1.4 Å from the plane", "such_places_per_nm2": 1.7, "r²SCAN+rVV10": {"nearest_site_of_the_clean_cell_A": 1.59, "guest_to_neighbours_A": {"Si": [1.72, 1.74], "Ti": [2.1, 2.29]}, "guest_Voronoi_volume_A3": 12.3, "largest_move_of_the_host_A": 0.54, "guest_Bader_charge_e": -2.2, "guest_Hirshfeld_moment_muB": 0.0, "segregation_energy_eV": -1.46}}, {"form": "interstitial, 0.8 Å from the plane", "such_places_per_nm2": 1.7, "r²SCAN+rVV10": {"nearest_site_of_the_clean_cell_A": 1.42, "guest_to_neighbours_A": {"Si": [1.73, 1.76], "Ti": [2.12, 2.57]}, "guest_Voronoi_volume_A3": 11.9, "largest_move_of_the_host_A": 0.32, "guest_Bader_charge_e": -2.15, "guest_Hirshfeld_moment_muB": 0.0, "segregation_energy_eV": -1.38}}, {"form": "interstitial, 0.8 Å from the plane", "such_places_per_nm2": 1.7, "r²SCAN+rVV10": {"nearest_site_of_the_clean_cell_A": 1.56, "guest_to_neighbours_A": {"Si": [1.73, 1.78], "Ti": [2.0]}, "guest_Voronoi_volume_A3": 12.6, "largest_move_of_the_host_A": 0.72, "guest_Bader_charge_e": -2.09, "guest_Hirshfeld_moment_muB": 0.0, "segregation_energy_eV": -1.19}}], "lowest_form": {"segregation_energy_eV": {"r²SCAN+rVV10": -1.93, "rev-vdW-DF2": -1.71, "RPBE+D4": -1.93}, "agreement": "The methods agree on the sign. In r²SCAN+rVV10, rev-vdW-DF2 and RPBE+D4 the interface binds the guest. They span 0.22 eV, or 11% of the largest."}, "cohesion": {"method": "The cell is parted between its two materials by 13 Å of vacuum, with a dipole correction, and relaxed. The change in the work of separation is the guest's energy on the faces less that in its lowest form at the interface (Rice and Wang's measure), so a positive one strengthens it and a negative one embrittles it. This is ideal brittle parting, with no plasticity, and it matters only as far as the guest gathers there. r²SCAN+rVV10 relaxed 6 of the potential's forms on the faces. The two materials stay joined at the cell's second interface.", "lab_check": "This sort missed its lab check, of the sign of a guest's effect on adhesion. With the guest in the lowest form that counted on either face, r²SCAN (in some cases r²SCAN+rVV10) had the right sign in 12 of 13 cases where it lowers a measured adhesion, and in 6 of 11 where it raises one (3 of 11 before we found values on oxides' faces unsound, and stopped counting them). With the guest kept on the wire's face those were 9 of 13 and 9 of 11. Most of the measurements are loose, and a bare face can be far more reactive than a real one.", "doubts": ["Some of these results are doubtful; see the notes after them."], "with_the_guest_on_the_face_of_the_wire": {"form": "added, in the outermost plane of the face of TiSi2, near a site of Si, whose atom it has pushed out", "r²SCAN+rVV10": {"site_without_the_guest": {"neighbours": "3 Si at a mean 2.78 Å and 4 Ti at a mean 2.63 Å"}, "guest_to_the_pushed_atom_A": 3.5, "guest_off_that_site_A": 1.11, "guest_to_neighbours_A": {"Si": [1.75], "Ti": [1.99, 2.23, 2.3, 2.3]}, "largest_move_of_the_host_but_for_the_pushed_atom_A": 2.5, "guest_Bader_charge_e": -2.04, "guest_Hirshfeld_moment_muB": 0.0, "change_in_work_function_eV": -0.15, "segregation_energy_eV": -2.64}, "rev-vdW-DF2": {"guest_Hirshfeld_moment_muB": 0.0}, "RPBE+D4": {"guest_Hirshfeld_moment_muB": 0.0}, "change_in_work_of_separation_eV_per_guest": {"r²SCAN+rVV10": -0.71, "rev-vdW-DF2": -0.7, "RPBE+D4": -0.73}, "at_this_coverage": {"r²SCAN+rVV10": {"J_m2": -0.19, "percent_of_the_clean_work": -34.6}}, "agreement": "The methods agree on the sign. In r²SCAN+rVV10, rev-vdW-DF2 and RPBE+D4 it lowers the work of separation of the interface. They span 0.03 eV, or 4% of the largest."}, "with_the_guest_on_the_face_of_the_other_material": {"form": "added, 1.9 Å beyond the outermost plane of the face of C", "r²SCAN+rVV10": {"guest_to_neighbours_A": {"C": [1.43, 1.43]}, "largest_move_of_the_host_A": 0.69, "guest_Bader_charge_e": -0.66, "guest_Hirshfeld_moment_muB": 0.55, "change_in_work_function_eV": 1.45, "segregation_energy_eV": 3.88}, "rev-vdW-DF2": {"guest_Hirshfeld_moment_muB": 0.45}, "RPBE+D4": {"guest_Hirshfeld_moment_muB": 0.46}, "change_in_work_of_separation_eV_per_guest": {"r²SCAN+rVV10": 5.81, "rev-vdW-DF2": 5.57, "RPBE+D4": 5.41}, "at_this_coverage": {"r²SCAN+rVV10": {"J_m2": 1.58, "percent_of_the_clean_work": 282.8}}, "agreement": "The methods agree on the sign. In r²SCAN+rVV10, rev-vdW-DF2 and RPBE+D4 it raises the work of this parting, which isn't the easiest. They span 0.40 eV, or 7% of the largest."}, "notes_on_the_results": {"doubts": ["A form that counts on the faces moves three or more of the host's atoms by over 0.6 Å in this narrow cell, so its energy may depend on the coverage. ", "In r²SCAN+rVV10, on the faces, the final single point has forces of up to 0.46 eV/Å, so the form may lie somewhat lower.", "So its faces are metastable, and the value of a guest that disturbs them is unsure by up to about 0.4 eV."]}}, "structure": {"about": "The lowest form at the interface, relaxed in r²SCAN+rVV10, in Å, from the guest outwards. The interface is normal to z.", "cell": [[7.103, 4.125, 0.0], [-7.145, 4.125, 0.0], [0.772, -0.391, 22.646]], "atoms": "N 0.00 0.00 0.00; Si 1.05 -1.23 -0.64; Si -1.58 0.27 -0.70; Ti 0.91 1.51 -0.84; C -0.48 -0.31 2.71; C 0.70 -1.00 2.58; C -0.49 1.06 2.68; C 0.69 1.74 2.51; Si 1.06 0.13 -2.94; Si -1.35 -2.64 -1.13; C 1.89 -0.31 2.53; C -1.67 -1.00 2.64; C 1.88 1.06 2.49; Si -1.24 -1.01 -2.90; Si -1.33 2.97 -0.76; Si 3.26 0.07 -0.87; C 0.71 -2.37 2.40; C -1.68 1.75 2.62; Ti -1.33 1.60 -2.94; Ti 0.62 -3.68 0.28; C -2.86 -0.32 2.54; C -1.67 -2.37 2.54; C -0.48 -3.06 2.44; C 0.68 3.11 2.35; C -2.87 1.06 2.52; Ti 1.04 -2.58 -2.87; C 3.08 -1.00 2.47; Ti -3.70 1.70 -0.74; C 1.90 -3.06 2.28; Si 0.99 2.92 -2.98; C 3.07 1.75 2.45; C 3.10 -2.37 2.37; Si 3.42 -1.12 -2.94; Si -3.65 0.35 -2.97; Ti 3.42 1.62 -2.83; C -4.04 -1.01 2.40; Si -4.70 -0.59 -1.11; C 4.26 -0.32 2.51; C 4.25 1.06 2.51; Si -0.09 0.91 -5.06; Si -0.16 -1.87 -5.03; Ti 2.23 -0.48 -5.07; Ti -2.50 -0.47 -5.04; C -5.23 -0.32 2.30; C 0.66 0.50 5.74; C -0.53 -0.19 5.79; Si 2.21 2.26 -5.02; C -0.52 -1.57 5.78; C 1.84 -0.19 5.73; C 0.65 1.87 5.72; C -1.72 0.50 5.81; C 5.45 -1.01 2.53; Si -2.56 2.26 -5.07; C 0.67 -2.25 5.72; C 1.85 -1.57 5.72; Ti -0.15 3.65 -5.07; C -0.54 2.56 5.76; C -1.73 1.87 5.79; C -1.71 -2.26 5.79; Si 5.72 0.06 -3.00; C -2.91 -0.19 5.78; C 1.83 2.56 5.69; C 3.03 0.50 5.75; C -2.90 -1.57 5.78; C 3.02 1.87 5.73; C 0.68 -3.63 5.70; C 3.04 -2.26 5.73; Si 4.62 0.95 -5.04; C -4.09 0.50 5.72; C 6.63 -0.31 2.41; Si -4.89 0.92 -5.04; C 4.22 -0.19 5.78; Ti -0.13 -0.48 -7.18; C 4.23 -1.57 5.77; Si -0.18 2.25 -7.17; Si 2.26 0.93 -7.17; Si -2.48 0.92 -7.17; Si 2.22 -1.87 -7.18; C -5.28 -0.19 5.68; Si -2.54 -1.86 -7.17; Si -0.09 -3.20 -7.17; C 5.41 0.50 5.77; Ti 4.62 -0.47 -7.17; Ti -4.88 -0.48 -7.17; C 6.59 -0.19 5.74; Si 0.76 0.46 9.14; Ti -1.73 -0.87 9.09; Si -1.36 0.20 -9.29; Si 0.54 -2.21 9.13; Si 1.10 -1.16 -9.29; Ti 1.05 1.59 -9.29; Si -1.87 1.92 9.14; Ti 3.02 -0.87 9.09; Ti 0.62 3.26 9.09; Ti -1.31 -2.54 -9.29; Si 2.88 1.93 9.14; Si -1.30 2.97 -9.29; Si 3.39 0.21 -9.28; Si -4.01 0.47 9.13; Si -3.66 -1.15 -9.29; Ti -3.70 1.59 -9.29; Si 5.51 0.46 9.14; Si -6.11 0.21 -9.28; Ti -0.56 1.20 11.20; Si -0.53 -1.54 11.24; Si 1.81 -0.20 11.24; Si -2.94 -0.20 11.23; Si 1.83 2.59 11.24; Ti 1.84 -2.93 11.20; Ti 4.19 1.20 11.19; Si 4.22 -1.53 11.24; Si 6.56 -0.20 11.24"}, "run_times": ["r²SCAN+rVV10 stresses of the perfect crystal, for its lattice, in the DFT code (6 atoms): 131 s on 16 vCPUs (AMD EPYC).", "relaxations with the learned potential PET-MAD, which propose the guest's sites, 4 runs (96 to 111 atoms): 115 to 460 s each on 16 vCPUs (AMD EPYC, Intel Xeon).", "r²SCAN+rVV10 relaxation, 33 runs (96 to 112 atoms): 91 to 2,485 s each on 8 vCPUs (AMD EPYC, Intel Xeon).", "r²SCAN+rVV10 single point, with a search for lower electronic states, in the DFT code, 12 runs (96 to 112 atoms): 333 to 1,223 s each on 8 vCPUs (AMD EPYC, Intel Xeon).", "rev-vdW-DF2 stresses of the perfect crystal, for its lattice, in the DFT code (6 atoms): 64 s on 16 vCPUs (AMD EPYC).", "rev-vdW-DF2 single point, with a search for lower electronic states, in the DFT code, 7 runs (96 to 112 atoms): 211 to 1,583 s each on 8 vCPUs (AMD EPYC, Intel Xeon).", "RPBE+D4 stresses of the perfect crystal, for its lattice, in the DFT code (6 atoms): 67 s on 16 vCPUs (AMD EPYC).", "RPBE+D4 single point, with a search for lower electronic states, in the DFT code, 7 runs (96 to 112 atoms): 160 to 897 s each on 8 vCPUs (AMD EPYC, Intel Xeon).", "r²SCAN+rVV10 single point, with a search for lower electronic states, in the DFT code, in which at least one calculation stopped for want of memory, 2 runs (112 atoms): 3,542 to 4,837 s each on 8 vCPUs (Intel Xeon).", "r²SCAN+rVV10 single point, with a search for lower electronic states, in the DFT code, 2 runs (112 atoms): 1,182 to 1,305 s each on 16 vCPUs (AMD EPYC).", "rev-vdW-DF2 single point, with a search for lower electronic states, in the DFT code (112 atoms): 376 s on 16 vCPUs (AMD EPYC).", "RPBE+D4 single point, with a search for lower electronic states, in the DFT code (112 atoms): 198 s on 16 vCPUs (AMD EPYC)."]}